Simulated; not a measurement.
{"reaction": "Ge(iPr-amd)2 → Ge(iPr-amd) + iPr-amd", "what": "Loss of iPr-amd from bis(N,N'-diisopropylacetamidinato)germanium as a radical, in the gas", "ligands": {"iPr-amd": "N,N'-diisopropylacetamidinato"}, "about": "Each species is calculated as one uncharged molecule in vacuum, in its lowest form found, whatever its form in a real solid, liquid or vapour. Molecules are chosen to fill series, and some have never been made.", "series": ["Loss of iPr-amd from M(iPr-amd)2 as a radical, in the gas", "Loss of X from GeX2 as a radical, in the gas"], "method": {"program": "The DFT code, in Gaussian basis sets, with all electrons and scalar relativity (X2C).", "structures": "Shapes, conformers and spins were searched with the learned potential OrbMol-v2. The lowest few of each spin were then relaxed in PBE0-D3(BJ), which also gave the harmonic vibrations. That used x2c-TZVPPall on C and H, and the energies' basis on other atoms.", "energies": "Single points on those structures, each with a search for lower electronic states, in x2c-TZVPPall (quadruple zeta from K on) with added diffuse functions, and with no counterpoise correction. Open shells are unrestricted, and so is a singlet where that lowers it. Each species has the spin that is lowest in ωB97M-V, which is the main method. ωB97M(2) is a double hybrid.", "thermal_terms": "An ideal gas at 1 bar, of rigid rotors with PBE0-D3(BJ)'s unscaled harmonic vibrations. The entropy of modes under about 100 cm⁻¹ is damped by Grimme's formula. Only one conformer counts, so entropies and free energies of floppy molecules are rough. All the methods share these terms, and the spin–orbit shift.", "charges_and_bond_orders": "Intrinsic charges and spin populations come from the DFT code's own form of intrinsic atomic orbitals, and bond orders are Wiberg–Mayer indices in similar orbitals.", "spin_orbit_coupling": "Only degenerate radicals' first-order lowering is counted, from their PBE0 orbitals, or for a free atom from the DFT code's built-in PBE atom."}, "check_against_measurements": "This reaction counts as unchecked, as the check had too few cases like it. On 36 measured main-group bond enthalpies (nearly all to H, halogens or alkyls, and none of them to Ga or In), ωB97M-V is off by a mean of 10 kJ/mol (3.1%), and passes the marks that were set beforehand.", "check_of_the_search": "Of 139 random reactions that were searched again, with 2.5 times the effort and other random starts, 0 of 263 species and 2 of 32 saddles came out over 4 kJ/mol lower. The largest fall in a barrier was 41 kJ/mol (13%). The reaction enthalpies moved by a mean of 0.1 kJ/mol (0.04%). That leaves out 1 whose repeat hadn't ended.", "products_less_reactants": {"enthalpy_at_298_K_kJ_per_mol": {"ωB97M-V": 297.8, "PBE0-D3(BJ)": 281.3, "r²SCAN-D4": 269.5, "ωB97M(2)": 304.0}, "agreement": "The 4 values agree on its sign. They span 34 kJ/mol, or 12% of ωB97M-V's.", "its_parts_kJ_per_mol": {"ωB97M-V electronic energy": 309.6, "spin–orbit shift": 0.0, "PBE0-D3(BJ) zero-point energy": -12.9, "heating to 298 K": 1.1}, "PBE0-D3(BJ)_entropy_at_298_K_J_per_mol_K": 240, "ωB97M-V_Gibbs_energy_at_1_bar_kJ_per_mol": {"298 K": 226, "500 K": 177, "700 K": 128}, "D3(BJ)_dispersion's_part_of_PBE0's_value_kJ_per_mol": 39.7}, "the_broken_bond_in_PBE0-D3(BJ)": {"ligand": "iPr-amd", "binds": "by 2 of its 2 possible donor atoms", "distances_Å": {"Ge–N": [1.996, 2.278]}, "sum_of_those_bonds'_orders": 1.03, "ligand's_intrinsic_charge_e": -0.28, "ligand's_Bader_charge_e": -0.59, "electronic_energy_to_part_the_unrelaxed_fragments_kJ_per_mol": 359, "their_relaxation_afterwards_kJ_per_mol": {"the rest": -29, "the ligand": -38}}, "ceilings_on_the_rate": {"method": "A rough ceiling, as no path was searched: the equilibrium constant, times the rate at which the two products would rejoin if every collision of hard spheres 5 Å across did so, and at most kT/h. A barrier to rejoining, a change of spin or the need to line up makes the real rate lower, perhaps by powers of ten. It's the forward rate alone, in the high-pressure limit, so a small molecule at a reactor's pressure can be far slower, and a surface far faster. The rates aren't checked against measurements, and an error of 10 kJ/mol changes one 8-fold at 300 °C. The methods share their entropies, whose error can be tenfold too, and isn't in the spread.", "200 °C": {"log10_of_the_rate_per_s": {"ωB97M-V": -10.6, "PBE0-D3(BJ)": -8.8, "r²SCAN-D4": -7.5, "ωB97M(2)": -11.3}, "spread_across_methods_in_powers_of_ten": 3.8, "in_ωB97M-V": {"set_by": "the products' parting", "ΔH_kJ_per_mol": 296, "log10_of_the_prefactor_of_exp(−ΔH/RT)_per_s": 22.1}}, "300 °C": {"log10_of_the_rate_per_s": {"ωB97M-V": -4.9, "PBE0-D3(BJ)": -3.4, "r²SCAN-D4": -2.3, "ωB97M(2)": -5.5}, "spread_across_methods_in_powers_of_ten": 3.1, "in_ωB97M-V": {"set_by": "the products' parting", "ΔH_kJ_per_mol": 295, "log10_of_the_prefactor_of_exp(−ΔH/RT)_per_s": 22.0}}, "400 °C": {"log10_of_the_rate_per_s": {"ωB97M-V": -0.9, "PBE0-D3(BJ)": 0.4, "r²SCAN-D4": 1.3, "ωB97M(2)": -1.4}, "spread_across_methods_in_powers_of_ten": 2.7, "in_ωB97M-V": {"set_by": "the products' parting", "ΔH_kJ_per_mol": 294, "log10_of_the_prefactor_of_exp(−ΔH/RT)_per_s": 21.9}}}, "species": [{"species": "Ge(iPr-amd)2", "name": "bis(N,N'-diisopropylacetamidinato)germanium", "formula": "C16H34GeN4", "spin": "singlet", "spins_tried": ["singlet", "triplet"], "starts_relaxed": {"by the learned potential": 66, "by DFT, until clearly higher": 5}, "in_PBE0-D3(BJ)": {"bonds_to_the_centre": [{"ligand": "iPr-amd", "count": 2, "binds": "by 2 of its 2 possible donor atoms", "distances_Å": {"Ge–N": [1.996, 2.278]}, "sum_of_those_bonds'_orders": 1.03, "ligand's_intrinsic_charge_e": -0.28}], "angles_degrees": {"N–Ge–N": [61, 95, 98, 146]}, "centre's_charge_e": {"intrinsic": 0.55, "Bader": 1.18}, "dipole_moment_D": 1.76, "highest_filled_level_eV": -5.42, "orbital_gap_eV": 5.15, "zero_point_energy_kJ_per_mol": 1285.3, "entropy_at_298_K_J_per_mol_K": 729, "strongest_harmonic_infrared_bands_[cm⁻¹,km/mol]": [[1258, 150], [1539, 288], [1607, 761], [3050, 173], [3128, 192]], "atoms_Å": "Ge 0.000 0.000 0.000; C -1.425 -3.068 -1.808; C -0.114 -3.029 -1.033; C -0.274 -3.593 0.369; N 0.416 -1.687 -0.983; C 1.513 -1.279 -1.617; C 2.448 -2.234 -2.297; N 1.669 0.019 -1.550; C 2.916 0.685 -1.857; C 3.125 1.833 -0.882; C 2.946 1.177 -3.299; H -1.817 -4.086 -1.860; H -2.162 -2.432 -1.316; H -1.279 -2.700 -2.825; H 0.606 -3.662 -1.563; H 0.686 -3.619 0.888; H -0.682 -4.605 0.340; H -0.954 -2.964 0.944; H 3.317 -1.718 -2.698; H 2.786 -3.011 -1.610; H 1.938 -2.727 -3.127; H 3.760 -0.005 -1.720; H 3.133 1.470 0.146; H 2.320 2.565 -0.969; H 4.070 2.342 -1.082; H 2.816 0.349 -3.999; H 2.140 1.890 -3.477; H 3.895 1.669 -3.523; C -2.271 -0.994 2.786; C -3.075 -0.840 1.504; C -3.884 -2.098 1.210; N -2.179 -0.520 0.414; C -2.479 0.330 -0.535; C -3.852 0.855 -0.831; N -1.406 0.714 -1.224; C -1.443 1.500 -2.434; C -0.587 2.748 -2.286; C -1.019 0.666 -3.637; H -2.928 -1.219 3.629; H -1.546 -1.805 2.693; H -1.719 -0.080 3.007; H -3.783 -0.017 1.670; H -4.563 -2.326 2.034; H -4.476 -1.979 0.300; H -3.222 -2.954 1.065; H -4.162 0.542 -1.830; H -3.871 1.945 -0.807; H -4.581 0.476 -0.120; H -2.475 1.826 -2.601; H 0.445 2.464 -2.078; H -0.943 3.367 -1.462; H -0.602 3.344 -3.201; H 0.002 0.310 -3.497; H -1.672 -0.200 -3.751; H -1.063 1.257 -4.555"}}, {"species": "Ge(iPr-amd)", "name": "(N,N'-diisopropylacetamidinato)germanium", "formula": "C8H17GeN2", "spin": "doublet", "⟨S²⟩_in_ωB97M-V": 0.755, "spins_tried": ["doublet", "quartet"], "starts_relaxed": {"by the learned potential": 70, "by DFT, until clearly higher": 4}, "in_PBE0-D3(BJ)": {"bonds_to_the_centre": [{"ligand": "iPr-amd", "count": 1, "binds": "by 2 of its 2 possible donor atoms", "distances_Å": {"Ge–N": [2.005, 2.007]}, "sum_of_those_bonds'_orders": 1.38, "ligand's_intrinsic_charge_e": -0.17}], "angles_degrees": {"N–Ge–N": [65]}, "centre's_charge_e": {"intrinsic": 0.17, "Bader": 0.6}, "centre's_intrinsic_spin_population": 0.9, "dipole_moment_D": 3.4, "highest_filled_level_eV": -3.92, "orbital_gap_eV": 2.84, "zero_point_energy_kJ_per_mol": 639.6, "entropy_at_298_K_J_per_mol_K": 503, "strongest_harmonic_infrared_bands_[cm⁻¹,km/mol]": [[1363, 98], [1459, 95], [1561, 324], [3045, 70], [3125, 146]], "atoms_Å": "Ge 0.000 0.000 0.000; C 3.372 1.611 1.382; C 2.849 0.184 1.503; C 2.121 -0.024 2.819; N 1.956 -0.148 0.422; C 2.289 -0.416 -0.835; C 3.664 -0.651 -1.356; N 1.180 -0.426 -1.564; C 1.064 -0.881 -2.926; C 0.873 -2.392 -2.993; C -0.088 -0.154 -3.597; H 3.908 1.755 0.443; H 2.537 2.315 1.404; H 4.050 1.849 2.204; H 3.706 -0.503 1.480; H 1.773 -1.053 2.912; H 1.251 0.636 2.876; H 2.772 0.204 3.663; H 3.965 0.161 -2.023; H 3.708 -1.578 -1.931; H 4.387 -0.713 -0.545; H 1.988 -0.624 -3.461; H 0.803 -2.733 -4.028; H -0.044 -2.674 -2.471; H 1.702 -2.916 -2.514; H -0.200 -0.474 -4.634; H 0.069 0.925 -3.577; H -1.024 -0.370 -3.074"}}, {"species": "iPr-amd", "name": "the neutral radical of the N,N'-diisopropylacetamidinato ligand", "formula": "C8H17N2", "smiles": "CC([N]C(C)C)=NC(C)C", "spin": "doublet", "⟨S²⟩_in_ωB97M-V": 0.785}], "run_times": ["search over shapes, conformers and spins, with the learned potential OrbMol-v2, 3 runs (27 to 55 atoms): 97 to 1,134 s each on 4 vCPUs (AMD EPYC).", "PBE0-D3(BJ) relaxations and vibrations, in the DFT code (55 atoms): 1,281 s on 32 vCPUs (AMD EPYC).", "single points in four functionals, with PBE0's charges and bond orders, in the DFT code (55 atoms): 378 s on 32 vCPUs (AMD EPYC).", "PBE0-D3(BJ) relaxations and vibrations, in the DFT code (28 atoms): 875 s on 16 vCPUs (AMD EPYC).", "single points in four functionals, with PBE0's charges and bond orders, in the DFT code (28 atoms): 247 s on 16 vCPUs (AMD EPYC).", "PBE0-D3(BJ) relaxations and vibrations, in the DFT code (27 atoms): 157 s on 8 vCPUs (AMD EPYC).", "single points in four functionals, with PBE0's charges and bond orders, in the DFT code (27 atoms): 99 s on 8 vCPUs (AMD EPYC).", "PBE0-D3(BJ) single points of the two unrelaxed fragments, in the DFT code (28 atoms): 32 s on 16 vCPUs (AMD EPYC)."]}